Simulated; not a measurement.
{"formula": "BiTaO4", "space_group": "Pnna", "property": "vacancy", "of": {"defect": "Ta vacancy", "charge": 0}, "method": {"name": "r²SCAN supercell, relaxed in a fixed cell", "program": "dft", "known_error": "In 25 pure metals the vacancy's energy was 0.3 eV from the measured one on average and up to 1.1 eV off, and five vacancies other than O's in compounds with a gap were 0.2 to 1.1 eV too low; no alloy or metallic compound was checked, and of magnetic compounds only two oxides, whose O vacancies were 0.3 and 0.9 eV too high."}, "notes": ["It is in a supercell of 96 atoms that repeats every 11.3 Å.", "In the compound the chemical potential of Ta is at most its element's, and wherever it is lower, the vacancy costs less by as much.", "Only the neutral defect was calculated, though in a crystal with a gap a charged one may cost less.", "The values leave out spin–orbit coupling.", "The remaining notes are on the crystal's structure and ground state.", "With spin–orbit coupling a gap in r²SCAN is usually too narrow, so it needn't be nearer the real one than the gap without."], "caution": "Some of these results are doubtful; see the notes after them.", "values": {"the_same_with_no_atom_moved_eV": 20.57, "element_as": "bcc Ta (space group Im-3m)", "is_lower_by_another_search": true}, "structure": {"cell": {"a": 5.66, "b": 11.801, "c": 4.985}, "sites": [["Bi", "4c", 0.25, 0, 0.2209], ["Ta", "4d", 0.6361, 0.25, 0.25], ["O", "8e", 0.0849, 0.0977, 0.9123], ["O", "8e", 0.1435, 0.6959, 0.0058]], "relaxed_in": "r²SCAN", "starting_structure": "a measured one from the Crystallography Open Database"}, "ground_state": {"method": "r²SCAN", "program": "dft", "energy_above_hull_meV_per_atom": 0, "magnetic_order": "none"}, "notes_on_the_results": {"notes": ["Relaxing moves the nearest atoms: 6 O by between 1.04 Å inwards and 0.27 Å outwards. That counts only the distance from the site, and the whole move is up to 1.80 Å. The distances that shorten by 0.4 Å or more, to under 3.6 Å, are 1 O–O from 2.85 to 1.29 Å, 1 Bi–O from 2.75 to 2.25 Å, 1 O–O from 2.84 to 1.40 Å, 1 O–Ta from 4.14 to 3.28 Å, 1 Bi–O from 4.34 to 3.38 Å, 1 Bi–O from 4.38 to 3.58 Å and 4 more, which may include new bonds.", "The crystal's gap in r²SCAN is 3.54 eV, and the vacancy leaves 1.0 empty states in it, about 1.5 eV above the valence band.", "Many real oxides, nitrides and halides trap a hole on one or two anions beside a cation's vacancy, and a functional without exact exchange tends to spread it. So such a vacancy's empty levels may lie much deeper in the gap, and nothing here shows that it is a shallow acceptor.", "A learned potential (PET-OMat) gave DFT its first guess. It also pushed the atoms around this vacancy to look for other minima, and the lowest that it reached in that way led DFT to the form that counts. Such a search can miss a still lower one. Six further starting structures for DFT had a new bond or two between the vacancy's anions. Those gave no clearly lower form. Also relaxed: the same site from a starting structure with bonded anions, 0.48 eV higher (its largest move is O's 1.81 Å and its shortest new contact is O–O at 1.34 Å); the same site from a starting structure with bonded anions, 0.96 eV higher (its largest move is O's 1.69 Å and its shortest new contact is O–O at 1.32 Å); the same site from a starting structure with bonded anions, 1.51 eV higher (its largest move is O's 1.15 Å and its shortest new contact is O–O at 1.20 Å); the same site from a starting structure with bonded anions, 1.61 eV higher; the same site from a starting structure with bonded anions, 2.14 eV higher; the same site from the undistorted crystal, 4.20 eV higher.", "The remaining notes are on the crystal's structure and ground state.", "Without spin–orbit coupling, a wide gap in r²SCAN of an oxide of Bi is typically within about 10% of the measured edge of absorption."]}, "run_times": {"this_property": ["The learned potential PET-OMat, relaxations of a supercell with a vacancy (95 atoms, 1 defect position): 3.0 min on 16 vCPUs (AMD EPYC).", "r²SCAN relaxation in a fixed cell, 13 runs (95 atoms, 6 k-points): from 86 s (11 steps) to 7.8 min (spin-polarised, 30 steps) on 16 vCPUs, summing to 38 min.", "r²SCAN relaxation in a fixed cell, 4 runs (6 k-points): from 6 s (96 atoms, 7 steps) to 10 s (95 atoms, 23 steps) on one H100 GPU, summing to 32 s.", "r²SCAN single point, 5 runs: from 8 s (24 atoms, 24 k-points) to 8.8 min (95 atoms, 6 k-points, spin-polarised) on 4 vCPUs, summing to 15 min.", "r²SCAN single point (95 atoms, 6 k-points, spin-polarised): 9 s on one H100 GPU.", "r²SCAN single point, 14 runs (95 atoms, spin-polarised): from 49 s (6 k-points) to 2.7 min (3×3×3 k-mesh) on 16 vCPUs (AMD EPYC), summing to 18 min.", "Together these used 17 vCPU-hours and 40 s of an H100.", "Its runs, timed or not, include those on the perfect crystal, but not any shared ones behind its element's energy."]}}